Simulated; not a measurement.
{"subject": "Ge with Mn on 1.56% of the Ge sites (6.8×10²⁰ cm⁻³)", "series": ["Dopants on 1.56% of the Ge sites of Ge (6.8×10²⁰ cm⁻³)", "Mn in Ge"], "host": {"name": "Ge", "space_group": "Fd-3m", "conventional_vectors_ang": {"a": [5.676, 0.0, 0.0], "b": [0.0, 5.676, 0.0], "c": [0.0, 0.0, 5.676]}, "about": "Its lattice was relaxed beforehand in our DFT code, with r²SCAN. Its conduction edge is taken at L, whose valleys hold nearly all of its electrons, though at this lattice most of these methods put the valley at Γ a little lower.", "conduction_edge_at": "L", "valence_edge_at": "Γ"}, "cell": {"about": "One neutral dopant in a periodic cell with the undoped lattice, so the dopants form an ordered array, all of them substitutional, with no pairs, clusters or compensating defects. It doesn't show whether so much can be dissolved, or how much of it would be active in a real sample. In particular, one neutral dopant can't form a negative DX centre by taking another's electron.", "formula": "Ge63Mn", "nearest_dopants_apart_ang": 11.4, "vectors_ang": [[11.353, 0.0, 0.0], [0.0, 11.353, 0.0], [0.0, 0.0, 11.353]]}, "structure": {"method": "r²SCAN in VASP 6.6.1 (our patched build), on a k-mesh of 3×3×3, through Γ, with our own optimiser. PBEsol first relaxed 7 starts with no symmetry in a cell of 64 atoms: the dopant on its site, with its neighbours moved out or in, with a bond broken in either of two ways, and shaken. r²SCAN then relaxed the lowest few there, each with the symmetry that it nearly had, and the best once more with no symmetry and a bond stretched. A form with less symmetry is taken only if it's lower by about 0.03 eV. In r²SCAN, a dopant whose valence differs from the replaced atom's began with a moment, and unless one is given lost it, or was lower without it. A hybrid's own relaxation, which wasn't run, might trap a carrier that this leaves free.", "known_error": "The search can miss a lower form for a dopant with two or more spare electrons. ", "site": "Ge site, beside 4 Ge", "point_group": "-43m", "keeps_the_site's_symmetry": true, "dopant's_move_ang": 0.0, "bonds_ang": ["Ge 2.456", "Ge 2.456", "Ge 2.456", "Ge 2.456"], "moment_bohr_magnetons": 3.32, "the_replaced_atom's_bonds_ang": ["Ge 2.458", "Ge 2.458", "Ge 2.458", "Ge 2.458"], "atoms_near_the_dopant_ang": ["Mn 0.000 0.000 0.000", "Ge -1.418 -1.418 -1.418", "Ge -1.418 1.418 1.418", "Ge 1.418 -1.418 1.418", "Ge 1.418 1.418 -1.418", "Ge -0.013 2.838 2.838", "Ge 0.013 2.838 -2.838", "Ge 0.013 -2.838 2.838", "Ge -0.013 -2.838 -2.838", "Ge 2.838 -0.013 2.838", "Ge 2.838 0.013 -2.838", "Ge 2.838 2.838 -0.013", "Ge 2.838 -2.838 0.013", "Ge -2.838 0.013 2.838", "Ge -2.838 -0.013 -2.838", "Ge -2.838 2.838 0.013", "Ge -2.838 -2.838 -0.013"]}, "lattice_strain": {"method": "r²SCAN in VASP 6.6.1 (our patched build): the doped cell's stress, less the undoped cell's and corrected for the plane waves' cutoff and the forces left on its atoms, over the host's stiffness. This is the strain that would free the cell, to first order, averaged over the dopant's orientations. It includes the free carriers' own effect. The bands below are at the undoped lattice, and the gap's further change is the undoped host's under this strain, in r²SCAN.", "known_error": "Against measured lattices, for 17 dopants in Si, Ge, diamond, GaAs, GaSb and two oxides, the median error in the strain over the dopants' density was 0.25 Å³, or 9%, with every sign right, which passed our check. In those oxides, Nb's in SrTiO₃ was 1% too large, and Sn's in In₂O₃ 37% too small. It has no layered host.", "mean_linear_strain_percent": 0.052, "linear_strain_over_the_dopants'_density_ang3": 0.76, "gap's_further_change_eV": -0.005}, "bands": {"method": "Each method is a self-consistent run in VASP 6.6.1 (our patched build) on the structure above, with a Gaussian smearing of 0.08 eV and no spin–orbit coupling. Our own script unfolds its orbitals by projecting them on the host's Bloch states. A doped cell's band edge is where most of the weight of the host's edge state has gone, so the dopant's own states may lie in the gap beyond it. Where the dopant splits degenerate states, an edge or valley is the mean of those that fold onto one k-point of the cell. Changes are from the same cell with no dopant, and an edge's own shift is against the mean potential at the cores of the host's atoms beyond the dopant's neighbours. A share on an atom is that of the weight within all the atoms' spheres. Carriers count as free where over half of their orbital (or 35%, if that gives a whole number of them) lies on the host's few states nearest the edge, or nearly all on its nearest dozen, and the edge itself holds some. Two filled orbitals that share one such state evenly count as one. The plane waves reach 430 eV, with the PAW files Ge_GW and Mn_pv. Levels are from the doped cell's valence edge, and their ranges are over the k-points that were run. The dopant's own are the states with over a quarter of their weight on it, within the energies that were looked at. For these levels, an edge that isn't well defined is taken as the undoped cell's, aligned by the potential at the cores, or, in a cell with no free carriers or partly filled band, as its lowest empty level, if that is higher.", "known_error": "Which of a dopant's carriers are bound, and its own levels, weren't checked against measurements, and one dopant in a cell can't be a mixture of charge states. Mo on 6.25% of In₂O₃'s In sites has no free electrons here in HSE06, though measured Mo-doped films have 2 to 5×10²⁰ cm⁻³. In our tests on F in ZnO and Al in Si, a cutoff of 620 eV with finer grids moved the meta-GGAs' change of gap, Fermi level and mass by at most 1%. For Al in 54 atoms of Si, a finer k-mesh moved HSE06's by 3%, 1% and under 1%. The array's shape matters. For 147 dopants in two shapes of cell, scaled to one concentration, r²SCAN's change of gap differed by a median of 0.012 eV (28% of it), and for one in ten by over 0.04 eV, or more than its own size. ", "HSE06, a screened hybrid": {"k_mesh": "2×2×2, shifted off Γ", "spin": "It was started with a moment, and the array's moments are all parallel. An edge's level is the two spins' mean.", "outcome": "The dopant mixes so strongly with the host's valence band that its holes are neither clearly free nor clearly bound, so they are given no number, Fermi level or mass.", "moment_bohr_magnetons": {"cell": 3.0, "in_the_dopant's_sphere": 4.05, "in_its_neighbours'": -0.48}, "undoped_gap_eV": 0.734, "conduction_edge": {"shift_eV": 0.077, "weight_kept_percent": 90, "on_the_dopant_percent": 0.5, "split_in_the_minority_spin_between": [{"shift_eV": -0.017, "weight_percent": 7}, {"shift_eV": 0.041, "weight_percent": 72}, {"shift_eV": 0.313, "weight_percent": 11}], "minority_spin_over_majority_eV": -0.016}, "valence_edge": {"note": "It isn't well defined, since the dopant spreads its weight over levels that lie well apart.", "split_in_the_majority_spin_between": [{"shift_eV": -0.524, "weight_percent": 33}, {"shift_eV": 0.537, "weight_percent": 65}]}, "gap_between_the_cell's_filled_and_empty_bands_at_the_k_points_run_eV": -0.494, "next_valleys": [{"band": "conduction", "at": "Γ", "from_the_edge_when_undoped_eV": -0.043, "change_eV": 0.019}, {"band": "conduction", "at": "0.81 of the way from Γ to X", "from_the_edge_when_undoped_eV": 0.323, "change_eV": -0.038}], "impurity_bands_in_the_gap": [{"spin": "majority", "range_at_its_few_k_points_eV": [0.04, 0.54], "on_the_dopant_percent": 12, "on_its_neighbours_percent": 25, "can_hold_electrons": 2}], "dopant's_own_levels": [{"shell": "d", "lies": "in the conduction band", "spin": "minority", "mean_eV": 3.1, "range_eV": [3.1, 3.1], "filled_percent": 0, "on_the_dopant_percent": 25}], "energies_looked_at_eV": [-1.1, 3.2], "notes": ["The cell's own gap is negative, as its filled and empty bands overlap.", "Its k-mesh is too coarse to give a wide band's mean level or filling, and may part one such band into several entries.", "In this method the undoped conduction band has another state 0.03 eV further into the gap than the edge that is followed, and so a narrower gap than is given."]}, "r²SCAN, a meta-GGA": {"k_mesh": "6×6×6, shifted off Γ", "spin": "It was started with a moment, and the array's moments are all parallel. An edge's level is the two spins' mean.", "outcome": "The dopant mixes so strongly with the host's valence band that its holes are neither clearly free nor clearly bound, so they are given no number, Fermi level or mass.", "moment_bohr_magnetons": {"cell": 3.09, "in_the_dopant's_sphere": 3.74, "in_its_neighbours'": -0.38}, "undoped_gap_eV": 0.448, "conduction_edge": {"shift_eV": 0.087, "weight_kept_percent": 87, "on_the_dopant_percent": 1.2, "split_in_the_majority_spin_between": [{"shift_eV": -0.007, "weight_percent": 12}, {"shift_eV": 0.07, "weight_percent": 67}, {"shift_eV": 0.311, "weight_percent": 12}], "minority_spin_over_majority_eV": -0.019}, "valence_edge": {"note": "It isn't well defined, since the dopant spreads its weight over levels that lie well apart.", "split_in_the_majority_spin_between": [{"shift_eV": -0.504, "weight_percent": 34}, {"shift_eV": 0.451, "weight_percent": 59}]}, "next_valleys": [{"band": "conduction", "at": "Γ", "from_the_edge_when_undoped_eV": -0.061, "change_eV": 0.017}, {"band": "conduction", "at": "0.81 of the way from Γ to X", "from_the_edge_when_undoped_eV": 0.346, "change_eV": -0.066}], "impurity_bands_in_the_gap": [{"spin": "majority", "mean_eV": 0.18, "range_eV": [0.0, 0.45], "filled_percent": 0, "on_the_dopant_percent": 16, "on_its_neighbours_percent": 23, "can_hold_electrons": 1}], "dopant's_own_levels": [{"shell": "d", "lies": "in the conduction band", "spin": "minority", "mean_eV": 1.32, "range_eV": [0.82, 2.05], "filled_percent": 0, "on_the_dopant_percent": 43}, {"shell": "d", "lies": "in the conduction band", "spin": "minority", "mean_eV": 2.55, "range_eV": [2.42, 2.7], "filled_percent": 0, "on_the_dopant_percent": 35}], "energies_looked_at_eV": [-1.2, 2.9], "notes": ["In this method the undoped conduction band has another state 0.06 eV further into the gap than the edge that is followed, and so a narrower gap than is given."]}, "TASK, a meta-GGA made for band gaps": {"k_mesh": "6×6×6, shifted off Γ", "spin": "It was started with a moment, and the array's moments are all parallel. An edge's level is the two spins' mean.", "outcome": "The dopant mixes so strongly with the host's valence band that its holes are neither clearly free nor clearly bound, so they are given no number, Fermi level or mass.", "moment_bohr_magnetons": {"cell": 3.26, "in_the_dopant's_sphere": 4.02, "in_its_neighbours'": -0.47}, "undoped_gap_eV": 0.786, "conduction_edge": {"shift_eV": 0.094, "weight_kept_percent": 90, "on_the_dopant_percent": 0.5, "split_in_the_minority_spin_between": [{"shift_eV": 0.052, "weight_percent": 71}, {"shift_eV": 0.362, "weight_percent": 12}], "minority_spin_over_majority_eV": -0.018}, "valence_edge": {"note": "It isn't well defined, since the dopant spreads its weight over levels that lie well apart.", "split_in_the_majority_spin_between": [{"shift_eV": -0.62, "weight_percent": 27}, {"shift_eV": 0.43, "weight_percent": 71}]}, "next_valleys": [{"band": "conduction", "at": "Γ", "from_the_edge_when_undoped_eV": -0.077, "change_eV": 0.027}, {"band": "conduction", "at": "0.81 of the way from Γ to X", "from_the_edge_when_undoped_eV": 0.439, "change_eV": -0.062}], "impurity_bands_in_the_gap": [{"spin": "majority", "mean_eV": 0.12, "range_eV": [-0.09, 0.43], "filled_percent": 1, "on_the_dopant_percent": 14, "on_its_neighbours_percent": 23, "can_hold_electrons": 1}], "dopant's_own_levels": [{"shell": "d", "lies": "in the conduction band", "spin": "minority", "mean_eV": 1.88, "range_eV": [1.32, 2.61], "filled_percent": 0, "on_the_dopant_percent": 35}, {"shell": "d", "lies": "in the conduction band", "spin": "minority", "mean_eV": 3.05, "range_eV": [2.94, 3.19], "filled_percent": 0, "on_the_dopant_percent": 39}], "energies_looked_at_eV": [-1.3, 3.2], "notes": ["In this method the undoped conduction band has another state 0.08 eV further into the gap than the edge that is followed, and so a narrower gap than is given."]}, "LAK, a meta-GGA made for gaps and bonding": {"k_mesh": "6×6×6, shifted off Γ", "spin": "It was started with a moment, and the array's moments are all parallel. An edge's level is the two spins' mean.", "outcome": "The dopant mixes so strongly with the host's valence band that its holes are neither clearly free nor clearly bound, so they are given no number, Fermi level or mass.", "moment_bohr_magnetons": {"cell": 3.02, "in_the_dopant's_sphere": 3.77, "in_its_neighbours'": -0.46}, "undoped_gap_eV": 0.754, "conduction_edge": {"shift_eV": 0.077, "weight_kept_percent": 90, "on_the_dopant_percent": 0.6, "split_in_the_minority_spin_between": [{"shift_eV": 0.033, "weight_percent": 80}, {"shift_eV": 0.301, "weight_percent": 10}], "minority_spin_over_majority_eV": -0.028}, "valence_edge": {"note": "It isn't well defined, since the dopant spreads its weight over levels that lie well apart.", "split_in_the_majority_spin_between": [{"shift_eV": -0.471, "weight_percent": 37}, {"shift_eV": 0.503, "weight_percent": 60}]}, "next_valleys": [{"band": "conduction", "at": "Γ", "from_the_edge_when_undoped_eV": 0.032, "change_eV": 0.008}, {"band": "conduction", "at": "0.81 of the way from Γ to X", "from_the_edge_when_undoped_eV": 0.301, "change_eV": -0.06}], "impurity_bands_in_the_gap": [{"spin": "majority", "mean_eV": 0.19, "range_eV": [-0.04, 0.5], "filled_percent": 4, "on_the_dopant_percent": 17, "on_its_neighbours_percent": 25, "can_hold_electrons": 2}], "dopant's_own_levels": [{"shell": "d", "lies": "in the conduction band", "spin": "minority", "mean_eV": 1.54, "range_eV": [1.06, 2.27], "filled_percent": 0, "on_the_dopant_percent": 44}, {"shell": "d", "lies": "in the conduction band", "spin": "minority", "mean_eV": 2.8, "range_eV": [2.67, 2.93], "filled_percent": 0, "on_the_dopant_percent": 36}], "energies_looked_at_eV": [-1.2, 3.1]}}, "run_times": ["PBEsol relaxation of a doped cell in VASP, 7 runs (64 atoms): 672 to 1,125 s each on 8 vCPUs (AMD EPYC, Intel Xeon).", "r²SCAN relaxation of a doped cell in VASP, 3 runs (64 atoms): 480 to 2,166 s each on 32 vCPUs (AMD EPYC).", "r²SCAN stress of the doped cell in VASP (64 atoms): 877 s on 32 vCPUs (Intel Xeon).", "r²SCAN stress of the undoped cell in VASP (64 atoms): 1,001 s on 16 vCPUs (AMD EPYC).", "r²SCAN bands of the doped cell in VASP (64 atoms): 1,073 s on 32 vCPUs (Intel Xeon).", "r²SCAN bands of the undoped cell in VASP (64 atoms): 356 s on 32 vCPUs (AMD EPYC).", "r²SCAN bands of the undoped cell with carriers in a uniform background in VASP (64 atoms): 357 s on 32 vCPUs (AMD EPYC).", "TASK bands of the doped cell in VASP (64 atoms): 859 s on 32 vCPUs (Intel Xeon).", "TASK bands of the undoped cell in VASP (64 atoms): 392 s on 32 vCPUs (Intel Xeon).", "TASK bands of the undoped cell with carriers in a uniform background in VASP (64 atoms): 311 s on 32 vCPUs (AMD EPYC).", "LAK bands of the doped cell in VASP (64 atoms): 1,121 s on 32 vCPUs (AMD EPYC).", "LAK bands of the undoped cell in VASP (64 atoms): 495 s on 32 vCPUs (AMD EPYC).", "LAK bands of the undoped cell with carriers in a uniform background in VASP (64 atoms): 624 s on 32 vCPUs (AMD EPYC).", "HSE06 bands of the doped cell in VASP (64 atoms): 3,299 s on 32 vCPUs (Intel Xeon).", "HSE06 bands of the undoped cell in VASP (64 atoms): 1,234 s on 32 vCPUs (AMD EPYC).", "HSE06 bands of the undoped cell with carriers in a uniform background in VASP (64 atoms): 1,293 s on 32 vCPUs (Intel Xeon)."]}